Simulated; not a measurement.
{"formula": "Mn2Pd6B", "space_group": "P4/mmm", "property": "relaxed structure and formation energy", "method": {"name": "r²SCAN", "program": "dft", "known_error": "On magnetic metals in our tests, it missed measured formation enthalpies by 0.08 eV per atom and volumes by 2% on average. Its competing phases and elements may have used any of our builds. Put on one zero, their energies agreed within 0.13 meV per atom in nine of ten, but about one magnetic run in fifty ended in another state."}, "notes": ["A learned potential took the relaxation's first steps, and DFT finished it. No distortion of lower symmetry was looked for, except any that an order of spins or orbitals brings, so the crystal may be unstable against one.", "The hull is built from a list of measured and predicted phases of these elements, in the same method. Most of those were relaxed by a learned potential and then loosely by DFT, which in a few left the potential's cell as it was.", "In our tests the cohesive energies of 22 transition metals missed by 0.4 eV per atom on average, and a compound carries its elements' errors in proportion.", "The states at the Fermi level are averaged over about 0.1 eV.", "A label such as Pd1 counts that element's sites, in the structure's order.", "r²SCAN can give a metal moments that are too large, or that the real one lacks, and can choose the wrong order."], "structure": {"cell": {"a": 4.127, "c": 7.638}, "sites": [["Mn", "2g", 0, 0, 0.2659], ["Pd", "2e", 0, 0.5, 0.5], ["Pd", "2f", 0, 0.5, 0], ["Pd", "2h", 0.5, 0.5, 0.2636], ["B", "1c", 0.5, 0.5, 0]], "relaxed_in": "r²SCAN", "before_relaxation": {"source": "a calculated one, made by putting other elements into a structure from the Materials Project or the Crystallography Open Database and relaxing it with the learned potential PET-OMat", "space_group": "P4/mmm", "cell": {"a": 4.141, "c": 7.735}, "sites": [["Mn", "2g", 0, 0, 0.267], ["Pd", "2e", 0, 0.5, 0.5], ["Pd", "2f", 0, 0.5, 0], ["Pd", "2h", 0.5, 0.5, 0.2633], ["B", "1c", 0.5, 0.5, 0]]}}, "values": {"formation_energy_eV_per_atom": -0.386, "energy_above_hull_meV_per_atom": 66, "cohesive_energy_eV_per_atom": 4.52, "band_gap_eV": 0.0, "states_at_fermi_level_per_eV_per_atom": 0.2, "unenhanced_sommerfeld_coefficient_mJ_per_K2_per_mol_of_atoms": 0.47, "density_g_per_cm3": 9.69, "volume_Å3_per_atom": 14.45, "magnetic_order": "ferromagnetic", "kind_of_order_is_decided_in_this_method": true, "net_moment_μB_per_formula_unit": 9.32, "dimensions_of_bonding": 3, "is_polar": false, "nearest_neighbours_Å": {"Pd–B": 2.01, "Mn–Pd": 2.73}, "neighbours": {"Mn": "12 Pd (4 at 2.73, 4 at 2.90 and 4 at 2.92 Å) [cuboctahedron]", "Pd1": "4 Mn at 2.73 Å and 8 Pd (4 at 2.74 and 4 at 2.92 Å) [cuboctahedron]", "Pd2": "2 B at 2.06 Å (180° apart), 8 Pd (4 at 2.88 and 4 at 2.92 Å) and 4 Mn at 2.90 Å", "Pd3": "1 B at 2.01 Å, 8 Pd (4 at 2.74 and 4 at 2.88 Å) and 4 Mn at 2.92 Å", "B": "6 Pd (2 at 2.01 and 4 at 2.06 Å) [BPd₆ octahedron]"}, "shortest_distances_of_other_pairs_Å": {"Mn–Mn": 3.58}, "lowest_mixture_of_other_formulas": [{"formula": "MnPd2", "space_group": "Pnma", "share_of_atoms": 0.667, "formation_energy_eV_per_atom": -0.454, "structure_is_from": "the Materials Project"}, {"formula": "Pd2B", "space_group": "Pnnm", "share_of_atoms": 0.333, "formation_energy_eV_per_atom": -0.277, "structure_is_from": "the Materials Project"}], "energy_above_that_mixture_meV_per_atom": 9}, "notes_on_the_results": {"notes": ["The formation energy is relative to antiferromagnetic δ-Mn (lower in r²SCAN than its usual form), fcc Pd (ferromagnetic in r²SCAN, unlike the real metal; the moments lower that metal by about 10 meV per Pd atom) and α-rhombohedral B.", "The crystal lies 66 meV per atom above another structure of this formula, one from Alexandria in space group Fm-3m. That structure has a formation energy of −0.452 eV per atom and 14.3 Å³ per atom, and is listed with 9 atoms in its primitive cell. On its own mesh of k-points, that structure's gap is zero in r²SCAN.", "Its electrons could fill whole bands, but these overlap the next by at least 1.71 eV."]}, "run_times": {"relaxation_and_ground_state": ["The learned potential PET-OMat, first guess at the structure, which DFT may not use (9 atoms): 6 s on 4 vCPUs (Intel Xeon).", "r²SCAN single point, 19 runs (spin-polarised): from 8 s (9 atoms, 64 k-points) to 45 s (18 atoms, 392 k-points) on 4 vCPUs, summing to 7.8 min.", "r²SCAN single point (18 atoms, 250 k-points, spin-polarised, light settings): 12 s on 16 vCPUs (AMD EPYC 9R45).", "r²SCAN relaxation (9 atoms, 294 k-points, spin-polarised, 6 steps): 16 s on 4 vCPUs (AMD EPYC 9R45).", "r²SCAN relaxation (18 atoms, 150 k-points, spin-polarised, 4 steps): 13 s on 16 vCPUs (AMD EPYC).", "r²SCAN single point with band energies (9 atoms, 784 k-points, bands at 165 k-points, spin-polarised): 41 s on 4 vCPUs (Intel Xeon 6975P-C).", "Together these used 42 vCPU-minutes."]}}